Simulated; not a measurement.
{"series": "Capture at the levels of O_N–O_N in β-Si₃N₄", "what_changes": "the charge", "about": "These values are gathered from the members' own records, and the series may have further members that aren't given here. A pair of members is compared in the methods that have both. The methods disagree on it if two put it in opposite orders, each by more than any stated margin, and it's otherwise too close to tell if one is within that margin. Signs are counted likewise. A percentage is null where the mean size is within the margin. Agreement between methods doesn't show that they're right.", "quantities": [{"quantity": "the level above the valence band, in eV", "methods_and_checks": ["DFT, in supercells of 120 to 224 sites, with the screened hybrid HSE06, r²SCAN with 1/ε∞ of exact exchange (DD-r²SCAN), the middle-range hybrid HISS and plain r²SCAN. Each has its own band edges and its own curves, along the line between the two charges' minima. A small v is a vacancy. HSE06's levels passed their lab check, missing 55 measured ones, mostly in Si, Ge and GaN, by 0.13 eV on average (10% of the gap), while HISS's and r²SCAN's failed it. HSE06's differences within a host missed by 0.14 eV, nearly their own mean size, its only three in oxides were about 0.4 eV too shallow, and no gate oxide or silicon nitride was checked."], "members": [{"member": "(+1/0)", "note": "Its own record has further notes.", "HSE06": 2.32, "DD-r²SCAN": 3.02, "HISS": 2.93, "r²SCAN": 1.81}, {"member": "(0/-1)", "HSE06": 4.53, "DD-r²SCAN": 5.05, "HISS": 5.1, "r²SCAN": 3.84}, {"member": "(-2/-3)", "note": "Its own record has further notes. In O_N–O_N(-2), O has left its site. In O_N–O_N(-3), O has left its site.", "HSE06": 5.43, "DD-r²SCAN": 5.92, "HISS": 6.0, "r²SCAN": 4.71}], "agreement": {"margin": 0.03, "all methods": {"on_each_member's_sign": {"disagree": 0}, "on_each_pair's_order": {"disagree": 0}}, "DD-r²SCAN against HSE06": {"on_each_member's_sign": {"disagree": 0}, "on_each_pair's_order": {"disagree": 0}, "mean_difference": 0.57, "mean_absolute_difference_as_percent_of_the_mean_size": 13.9, "mean_absolute_difference_in_changes_between_members_as_percent_of_their_mean_size": 6.8}, "HISS against HSE06": {"on_each_member's_sign": {"disagree": 0}, "on_each_pair's_order": {"disagree": 0}, "mean_difference": 0.583, "mean_absolute_difference_as_percent_of_the_mean_size": 14.3, "mean_absolute_difference_in_changes_between_members_as_percent_of_their_mean_size": 1.3}, "r²SCAN against HSE06": {"on_each_member's_sign": {"disagree": 0}, "on_each_pair's_order": {"disagree": 0}, "mean_difference": -0.64, "mean_absolute_difference_as_percent_of_the_mean_size": 15.6, "mean_absolute_difference_in_changes_between_members_as_percent_of_their_mean_size": 6.8}}}, {"quantity": "the mean of the two charges' relaxation energies, in eV", "methods_and_checks": ["DFT, in supercells of 120 to 224 sites, with the screened hybrid HSE06, r²SCAN with 1/ε∞ of exact exchange (DD-r²SCAN), the middle-range hybrid HISS and plain r²SCAN. Each has its own band edges and its own curves, along the line between the two charges' minima. A small v is a vacancy. These missed their lab check: 20 in HSE06, mostly in GaN, were too large by 0.17 eV on average (53% of their mean), as an offset and not a factor, though changes within a host were good to 28%."], "members": [{"member": "(+1/0)", "note": "Its own record has further notes.", "HSE06": 1.49, "DD-r²SCAN": 1.56, "HISS": 1.61, "r²SCAN": 1.43}, {"member": "(0/-1)", "HSE06": 1.02, "HISS": 1.07, "r²SCAN": 1.02}, {"member": "(-2/-3)", "note": "Its own record has further notes. In O_N–O_N(-2), O has left its site. In O_N–O_N(-3), O has left its site.", "HSE06": 1.02, "DD-r²SCAN": 1.07, "HISS": 1.08, "r²SCAN": 1.01}]}, {"quantity": "the classical barrier to capturing an electron, in eV, where the level is in the gap and the curves give one under 2.5", "methods_and_checks": ["DFT, in supercells of 120 to 224 sites, with the screened hybrid HSE06, r²SCAN with 1/ε∞ of exact exchange (DD-r²SCAN), the middle-range hybrid HISS and plain r²SCAN. Each has its own band edges and its own curves, along the line between the two charges' minima. A small v is a vacancy. These missed their lab check: half of 16 in HSE06 were 0.12 to 2.3 eV where the measured activation energy is under 0.09, so a high one doesn't show that the real capture is slow."], "members": [{"member": "(+1/0)", "note": "Its own record has further notes."}, {"member": "(0/-1)", "note": "HSE06's and r²SCAN's rest on an extended curve.", "HSE06": 0.01, "HISS": 0.04, "r²SCAN": 0.0}, {"member": "(-2/-3)", "note": "Its own record has further notes. In O_N–O_N(-2), O has left its site. In O_N–O_N(-3), O has left its site.", "DD-r²SCAN": 0.0, "HISS": 0.05}]}]}